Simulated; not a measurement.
{"formula": "Zr", "space_group": "P6_3/mmc", "property": "the elastic constants, and the bulk, shear and Young's moduli", "method": {"name": "small strains, starting from the crystal as relaxed in LAK", "program": "VASP 6.6.1", "run_in": "LAK", "as_run": ["VASP strained the relaxed crystal, in LAK."], "in_general": "The cell is strained slightly along each independent direction, its atoms are relaxed, and the elastic constants are read from the stresses, in the ground state's own method and magnetic order. The moduli are Hill's means for a dense polycrystal at 0 K. They say how a perfect crystal gives at first, and nothing of when it yields or breaks. Our DFT code, VASP or ABINIT gives the forces and stresses, and our own scripts fit the constants to them. Outside our DFT code they also relax the atoms, and they correct VASP's stress for its cutoff."}, "notes": ["VASP strained the relaxed crystal, in LAK."], "structure": {"cell": {"a": 3.315, "c": 5.239}, "sites": [["Zr", "2c", "1/3", "2/3", 0.25]], "relaxed_in": "LAK", "starting_structure": "a measured one from the Crystallography Open Database"}, "values": {"bulk_modulus_in_GPa": 92, "shear_modulus_in_GPa": 47, "Young's_modulus_in_GPa": 121}, "notes_on_the_results": {"notes": ["Elastic constants in GPa (atoms relaxed under strains of about 2%, x along a and y in the plane of a and b): C₁₁ = 156, C₁₂ = 61.2, C₁₃ = 55.9, C₃₃ = 165, C₄₄ = 43.9.", "A polycrystal, by Hill's mean: bulk modulus 91.5 GPa, shear modulus 47.2 GPa, Young's modulus 121 GPa, Poisson's ratio 0.28."]}, "run_times": {"this_calculation": ["The learned potential PET-OMat, finite-difference Hessian to precondition DFT's relaxation, 4 runs (2 atoms): 1 to 11 s each on 4 vCPUs (AMD EPYC), summing to 24 s.", "VASP, LAK relaxation in a fixed cell for the elastic constants, 2 runs (2 atoms, 10,000 k-points, 1 step): 73 to 78 s each on 16 vCPUs (AMD EPYC).", "VASP, LAK relaxation in a fixed cell for the elastic constants, 2 runs (2 atoms, 10,000 k-points, 4 steps): 15 to 16 min each on 32 vCPUs (Intel Xeon).", "Together these used 17 vCPU-hours."]}}